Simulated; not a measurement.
{"formula": "LaOs4Sb12", "space_group": "Im-3", "property": "sound speeds, the Debye temperature, and rough estimates of the thermal conductivity", "method": {"name": "Christoffel's equation for sound, starting from the crystal as relaxed in vdW-DF3-opt2", "program": "VASP 6.6.1", "run_in": "vdW-DF3-opt2", "by_quantity": ["Debye temperature, longitudinal speed of sound, transverse speed of sound: vdW-DF3-opt2, from the elastic constants"], "in_general": "The elastic constants, from strained cells in the ground state's own method, give the speeds and the Debye temperature. Cahill's model gives the conductivity of a glass, and Slack's formula a rough one for the crystal, with no scattering calculated and the anharmonicity guessed from Poisson's ratio. In our test on 51 measured crystals, with r²SCAN's elastic constants, Slack's was typically off by a factor of 2.6, either way. The ground state's own program gives the stresses. Our own scripts fit the elastic constants to them, and apply the published formulas."}, "values": {"longitudinal_sound_speed_of_a_polycrystal_in_km/s": 4.32, "shear_sound_speed_of_a_polycrystal_in_km/s": 2.4, "Debye_mean_of_the_sound_speeds_in_km/s": 2.65, "highest_sound_speed_in_any_direction_in_km/s": 4.71, "lowest_sound_speed_in_any_direction_in_km/s": 2.11, "acoustic_impedance_of_a_polycrystal_in_MRayl": 41.0, "Debye_temperature_from_the_elastic_constants_in_K": 273, "least_lattice_thermal_conductivity_at_300_K_by_Cahill's_model_in_W/(m_K)": 0.57, "lattice_thermal_conductivity_at_300_K_by_Slack's_formula_in_W/(m_K)": null}, "structure": {"cell": {"a": 9.38}, "sites": [["La", "2a", 0, 0, 0], ["Os", "8c", 0.25, 0.25, 0.25], ["Sb", "24g", 0, 0.1571, 0.3397]], "relaxed_in": "vdW-DF3-opt2", "starting_structure": "a calculated one from the Materials Project"}, "notes_on_the_results": {"notes": ["Sound, from the elastic constants by VASP's vdW-DF3-opt2: in a polycrystal 4.32 km/s lengthwise and 2.40 in shear, from a bulk modulus of 104 GPa, a shear modulus of 54.9 GPa and a density of 9.50 g/cm³. Its acoustic impedance is 41.0 MRayl.", "The three waves' speeds in km/s are 4.71, 2.11 and 2.11 along a. Over all directions they range from 2.11 to 4.71.", "Debye temperature: 273 K, from a mean speed of 2.65 km/s, which is over the single crystal's directions and weights the slowest waves most.", "Cahill's model gives 0.57 W/(m K) at 300 K for the conductivity that its lattice would have as a glass, which is roughly the least that it could have.", "In vdW-DF3-opt2 it is a metal, whose electrons carry and scatter heat, so Slack's estimate is left out."]}, "run_times": {"this_calculation": ["The learned potential PET-OMat, finite-difference Hessian to precondition DFT's relaxation, 2 runs (17 atoms): 12 s each on 4 vCPUs (AMD EPYC).", "VASP, vdW-DF3-opt2 relaxation in a fixed cell for the elastic constants, 2 runs (17 atoms, 7×7×7 k-mesh): 56 min (5 steps) and 3.7 h (18 steps) on 32 vCPUs (AMD EPYC).", "Together these used 147 vCPU-hours."]}}